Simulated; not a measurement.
{"formula": "Ta3N5", "space_group": "Cmcm", "property": "point defect", "of": {"defect": "F on N's site", "site": ["N", "8f", 0, 0.047, 0.1188]}, "method": {"name": "HSE06 supercell at one k-point, with the atoms relaxed from where r²SCAN left them after a search in PBEsol, and corrected for its size, with r²SCAN's changes of energy in a larger supercell of 160 atoms", "program": "VASP 6.6.1, with our DFT code for the band gap and the permittivities, and pydefect 0.10.1 for the correction", "known_error": "This sort of defect wasn't checked systematically, but donors' levels deeper than 0.1 eV were 0.3 eV from measured ones on average, and anion vacancies' 0.5 eV; those tests had no larger supercell and no relaxation in the hybrid. This method failed a later check on impurities of many sorts, though it would have passed without the cases in Ge. It missed 11 of 52 measured levels, and we allowed at most a fifth. With each missed one put at a band edge, it was off by 17% of the gap on average, and a guess of mid-gap by 24%. That leaves out 54 more, which it hadn't settled or hadn't been run for. Of the 33 in hosts other than Ge it missed 2, and was off by 9%, against that guess's 24%."}, "notes": ["Only the nearest neighbours are listed, so longer bonds may be left out. An element's sites are numbered in the order in which the structure lists them.", "A shallow level's depth isn't the hybrid's own, since the model takes its mass and permittivity from the study in r²SCAN.", "The remaining notes are on the crystal's structure and ground state.", "The gap in r²SCAN is typically 20 to 30% too narrow, by our tests."], "caution": "Some of these results are doubtful; see the notes after them.", "values": {"host_band_gap_eV": 2.24, "stable_charges": [2, 1, 0], "further_charges_may_be_stable": true, "transition_levels": [{"charges": "+2/+1", "above_valence_band_eV": 2.22, "below_conduction_band_eV": 0.01, "kind": "shallow donor"}, {"charges": "+1/0", "above_valence_band_eV": 2.24, "below_conduction_band_eV": 0.0, "kind": "shallow donor"}]}, "structure": {"cell": {"a": 3.873, "b": 10.26, "c": 10.296}, "sites": [["Ta", "4c", 0, 0.1968, 0.25], ["Ta", "8f", 0, 0.1334, 0.56], ["N", "4c", 0, 0.7631, 0.25], ["N", "8f", 0, 0.047, 0.1188], ["N", "8f", 0, 0.3079, 0.0741]], "relaxed_in": "r²SCAN", "starting_structure": "a measured one from the Crystallography Open Database"}, "ground_state": {"method": "r²SCAN", "program": "our DFT code", "energy_above_hull_meV_per_atom": 0, "magnetic_order": "none"}, "notes_on_the_results": {"notes": ["Charges from +2 to 0 were calculated, in a supercell of 80 atoms whose images lie 10.3 Å apart. There, at one mean-value k-point, away from Γ, VASP relaxed 36 defect structures with PBEsol, and then, with r²SCAN, the best at each charge that the defect held. A relaxation stops, often at its first step in the second functional, once it is predicted to gain under 4 meV more in the first or 8 meV in the second, and that gain is counted. One that runs out of steps may have up to 50 meV left. The size correction (after Kumagai and Oba) uses a static permittivity of 33 to 56 by axis. Each of three sites of N had its own search through the charges. The numbers here are for the site N2, on which the defect costs least in r²SCAN, to within 0.05 eV, at a charge of +2.", "VASP then relaxed the perfect cell and two of the defect's structures in HSE06, on the same lattice. The perfect cell's atoms moved by up to 0.01 Å, which gained 0.02 eV, and the defect's structures were given the same moves beforehand. The valence-band top is the perfect cell's highest level, moved by r²SCAN's step from its k-point to the true top, and the gap of 2.2 eV is HSE06's by our DFT code. These values leave out spin–orbit coupling, which hardly changes the ground state's gap.", "With r²SCAN, VASP also relaxed the states that are stable or nearly so in a larger supercell, of 160 atoms whose images lie 12.9 Å apart, and corrected them likewise. That changed their energies by −0.05 eV at +2. HSE06 wasn't run in that cell, and its energies at those charges are given the same changes.", "As the Fermi level rises through the gap, the defect's charge goes from +2 to +1, then 0. (+2/+1) is shallow: no deeper state of its electron was found, and a hydrogen-like model with a calculated band mass of 0.46 free-electron masses binds it by roughly 0.014 eV. (+1/0) is shallow: no deeper state of its electron was found, and a hydrogen-like model with a calculated band mass of 0.46 free-electron masses binds it by under 0.01 eV. No negative state was found to be stable in the gap.", "Counting from the valence-band top, the study from r²SCAN's energies, in the same gap, has (+2/+1) shallow, about 0.014 eV from the conduction-band bottom by a hydrogen-like model; (+1/0) shallow, under 0.01 eV from the conduction-band bottom by a hydrogen-like model.", "At a charge of +2, it has 3 Ta at 2.16 to 2.32 Å and 2 N at 2.56 to 2.61 Å, where N had 3 Ta at 1.95 to 2.05 Å and 2 N at 2.62 to 2.71 Å.", "In HSE06 some of the charge is in a band at a charge of +1, so that state is left out.", "The defect's own relaxation in HSE06 gained 0.01 eV at +2.", "No run was made at a negative charge, since the search stops where PBEsol shows no level of the defect's own for more electrons, so such a state isn't ruled out.", "The levels on the other sites are only for information, and are from r²SCAN's energies in the first supercell, counted from HSE06's valence-band top. On N3 it costs 0.22 eV more in mid-gap, and has (+2/+1) shallow, about 0.014 eV from the conduction-band bottom by a hydrogen-like model; (+1/0) shallow, under 0.01 eV from the conduction-band bottom by a hydrogen-like model. On N1 it costs 0.43 eV more in mid-gap, and has (+2/+1) shallow, about 0.014 eV from the conduction-band bottom by a hydrogen-like model; (+1/0) shallow, under 0.01 eV from the conduction-band bottom by a hydrogen-like model.", "These further numbers aren't settled. A state at a charge of +1 isn't counted, since some of the charge is in a band. If it is counted, then by HSE06's own states, at +2 and +1, (+2/+1) lies 0.30 eV inside the conduction band. The energy of so spread an electron depends on the cell. At its one k-point, the perfect crystal's lowest empty level lies 0.55 eV above the conduction-band bottom, and the electron gains up to 0.13 eV by exchange with itself.", "The functionals r²SCAN, HSE06 and DD-RSH-CAM agree that this defect can turn positive (a donor level), and that it is stable at a charge of +2, +1 and 0. A level counts here however deep it is, and needn't dope the crystal. Further charges may be stable in each. Of the levels that can be compared, (+2/+1) differs most: r²SCAN, HSE06 and DD-RSH-CAM make it shallow by the same hydrogen-like model, and differ by 1% of the gap. These results aren't independent: each hybrid starts from r²SCAN's structures and spins and tries no other charge, and r²SCAN takes HSE06's band edges."]}, "run_times": {"this_property": ["Our DFT code, r²SCAN single point (16 atoms, 48 k-points): 7 s on 4 vCPUs (AMD EPYC).", "Our DFT code, HSE06 single point with band energies (16 atoms, 81 k-points, bands at 10 k-points): 2.4 min on 16 vCPUs (AMD EPYC).", "Our DFT code, r²SCAN single point with band energies (16 atoms, 96 k-points, bands at 4 k-points): 10 s on 4 vCPUs (AMD EPYC).", "Our DFT code, r²SCAN DFPT Γ-point phonons, permittivity and Born charges with their ground state (16 atoms, 80 k-points, further k-points of its own for the field's response): 58 s on 16 vCPUs (Intel Xeon).", "pydefect, finite-size charge corrections, 26 runs: 2 to 3 s each on 4 vCPUs, summing to 59 s.", "Its runs, timed or not, include those on the perfect crystal, and the semilocal search for the defect's structures."]}}